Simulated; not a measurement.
{"formula": "Rb3Bi2NpS6", "space_group": "C2/m", "property": "effective masses", "method": {"name": "r²SCAN+rVV10 without spin–orbit coupling or phonons, as the bare bands' conductivity masses, averaged over each edge's carriers at 300 K", "program": "The DFT code and BoltzTraP2 26.3.1"}, "notes": ["A carrier's mass is the harmonic mean over directions.", "The distance to the next band is the least at one k-point, among the states within 0.1 eV of the edge.", "The masses are averaged over magnetic domains.", "The moments are held in their order, which a real crystal may have lost at 300 K. Another order, even of nearly the same energy, can halve or double a heavy mass.", "Values are capped at 50 mₑ. A heavier mass is only rough, and the interpolation's noise can make it far too light.", "In reality an actinide's 5f bands are much changed by spin–orbit coupling and by correlation, which are left out, so the figures for any edge that is made of them are only a rough guide.", "The remaining notes are on the crystal's structure and ground state.", "A partly filled 5f shell has several states in r²SCAN, and a calculation can end in one that is up to 0.1 eV per atom above the lowest, with another gap and another ranking of the magnetic orders.", "The ground state's moments on neptunium are the spins alone, without the orbital moments that spin–orbit coupling brings. The real moments on neptunium, and their order, may be quite different, or they may vanish.", "r²SCAN puts the filled 5f levels of neptunium too high and the empty ones too low, so the real gap may be much wider than r²SCAN's.", "The ground state's two gaps alone don't show whether spin–orbit coupling has inverted the bands.", "With spin–orbit coupling a gap in r²SCAN+rVV10 is usually too narrow, unless the bands are inverted, so it needn't be nearer the real one than the gap without.", "r²SCAN+rVV10 can choose the wrong magnetic order, or give one to a crystal that really has none."], "caution": "Some of these results are doubtful; see the notes after them.", "values": {"electron_mass_mₑ": 0.84, "electron_masses_by_direction_mₑ": {"at 2° from a": 0.55, "along b": 0.6, "at 2° from the normal to the ab plane": 9.7}, "electron_density_of_states_mass_mₑ": 1.2, "effective_density_of_conduction_states_at_300_K_per_cm3": 3.5e+19, "distance_to_the_next_conduction_band_of_its_spin_eV": 0.43, "hole_mass_mₑ": 43, "hole_masses_by_direction_mₑ": {"at 20° from the normal to the ab plane": 24, "at 20° from a": 40, "along b": "over 50"}, "hole_density_of_states_mass_mₑ": 12, "effective_density_of_valence_states_at_300_K_per_cm3": 1e+21, "distance_to_the_next_valence_band_of_its_spin_eV": 0.11}, "structure": {"cell": {"a": 7.19, "b": 12.453, "c": 8.001, "beta": 107.42}, "sites": [["Rb", "2a", 0, 0, 0], ["Rb", "4g", 0, 0.3323, 0], ["Bi", "4h", 0, 0.1665, 0.5], ["Np", "2d", 0, 0.5, 0.5], ["S", "4i", 0.2354, 0, 0.7017], ["S", "8j", 0.2331, 0.3341, 0.7014]], "relaxed_in": "r²SCAN+rVV10", "starting_structure": "a calculated one from the Alexandria database"}, "ground_state": {"method": "r²SCAN+rVV10", "program": "dft", "energy_above_hull_meV_per_atom": 0, "magnetic_order": "antiferromagnetic", "kind_of_order_is_decided_in_this_method": false}, "notes_on_the_results": {"notes": ["Spin–orbit coupling, which is left out, takes much of r²SCAN+rVV10's gap, so the real masses may be far from these, and even several times lighter.", "Holes: 23.9 mₑ at 20° from the normal to the ab plane, 39.6 at 20° from a and 300 along b, with a harmonic mean of 42.6. Their density-of-states mass, with all bands and valleys, is 12.0 mₑ. At the edge's own wavevector, the next band of its spin lies 0.15 eV lower. Among the states within 0.1 eV of the edge, that vertical distance falls to about 0.11 eV.", "The gap of these bands, 1.10 eV, is well under HSE06's, 2.06, so their edges may be other states than the real ones, or have other shapes.", "The magnetic cell is twice as large as the crystal's primitive cell. That folds the bands, so the next band can be the same one, brought from another wavevector.", "The remaining notes are on the crystal's structure and ground state.", "Its orders lie further apart than couplings of spins could put them, mostly by their fillings of the 5f orbitals, so the order is in doubt."], "on_the_method": {"known_error": "We have no test on magnets or on bands as narrow as its holes', whose masses depend strongly on the functional, and whose real carriers often hop as small polarons."}}, "run_times": {"this_property": ["r²SCAN+rVV10 single point with band energies, 5 runs (24 atoms, 64 k-points, spin-polarised): from 11 min (bands at 46 k-points) to 40 min (bands at 320 k-points) on 16 vCPUs, summing to 2.2 h.", "BoltzTraP2, band interpolation and Boltzmann transport (24 atoms, 12 bands, 521 irreducible k-points): 5 s on 4 vCPUs (AMD EPYC).", "Together these used 36 vCPU-hours."]}}